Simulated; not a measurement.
{"formula": "ZnS", "space_group": "F-43m", "property": "relaxed structure and ground state", "method": {"name": "vdW-DF3-opt2", "program": "VASP 6.6.1", "in_general": "The crystal is relaxed with density functional theory in VASP, a plane-wave PAW code, using vdW-DF3-opt2, a nonlocal van der Waals functional, with spin. DFT starts from a learned potential's guess (PET-MAD or PET-OMat) where that lies near the starting structure, and from the starting structure too where the guess goes far. A few collinear magnetic orders are tried wherever a moment survives, and the relaxation keeps the starting symmetry unless such an order lowers it. All this is at 0 K, for perfectly ordered crystals, without zero-point energy, spin–orbit coupling or a Hubbard U. VASP gives the energies, forces and stresses, and our own optimiser moves the atoms and the cell, with the stress corrected for the finite cutoff."}, "values": {"volume_Å3_per_atom": 19.68, "density_g_per_cm3": 4.11, "formation_energy_eV_per_atom": -0.857, "band_gap_eV": 1.99, "least_direct_gap_eV": 1.99, "magnetic_order": "none"}, "structure": {"cell": {"a": 5.4}, "sites": [["Zn", "4a", 0, 0, 0], ["S", "4c", 0.25, 0.25, 0.25]], "relaxed_in": "vdW-DF3-opt2", "starting_structure": "a measured one from the Crystallography Open Database", "before_relaxation": {"space_group": "F-43m", "cell": {"a": 5.409}, "sites": [["Zn", "4a", 0, 0, 0], ["S", "4c", 0.25, 0.25, 0.25]]}}, "measured": ["Measured at an unlisted temperature: a = 5.409 Å (Skinner, American Mineralogist 46, 1399, 1961; COD 9000107). The relaxed volume is 0.5% smaller."], "notes_on_the_results": {"notes": ["Relaxed ZnS: space group F-43m, 2 atoms in the primitive cell, 19.68 Å³ per atom, 4.11 g/cm³", "Neighbours: Zn has 4 S at 2.34 Å [ZnS₄ tetrahedron]. S has 4 Zn at 2.34 Å. The shortest Zn–Zn distance is 3.82 Å.", "Formation energy: −0.857 eV per atom, from hcp Zn (space group P6_3/mmc) and orthorhombic S₈ (space group Fddd).", "Magnetism: no moments survive from a start with parallel spins.", "Band gap (vdW-DF3-opt2): 1.99 eV, direct, at Γ."]}, "run_times": {"this_calculation": ["VASP, vdW-DF3-opt2 single point, 2 runs (2 atoms): 10 s (5×5×5 k-mesh, spin-polarised, light settings) and 11 s (8×8×8 k-mesh) on 16 vCPUs (AMD EPYC).", "The learned potential PET-OMat, finite-difference Hessian to precondition DFT's relaxation (2 atoms): 7 s on 4 vCPUs (Intel Xeon).", "VASP, vdW-DF3-opt2 relaxation (2 atoms, 5×5×5 k-mesh, 3 steps): 15 s on 16 vCPUs (AMD EPYC).", "VASP, vdW-DF3-opt2 single point with band energies (2 atoms, 6×6×6 k-mesh, bands at 70 k-points): 16 s on 16 vCPUs (AMD EPYC).", "Together these used 14 vCPU-minutes."]}}